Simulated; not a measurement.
{"formula": "Ca3PdAs2", "space_group": "Pnma", "property": "Bader charges", "method": {"name": "r²SCAN, with Bader's analysis of the density", "program": "our DFT code", "known_error": "In our tests on over 100 crystals, our DFT code's and VASP's mean charges of an element differed by 0.01 e in the median, and by about 0.3 e at most, in perchlorates, where our DFT code's match a calculation with all the electrons."}, "notes": ["Sites are numbered by element in the order of the structure's list, and are given only where an element's atoms differ by 0.05 e or more.", "A Bader charge is not an oxidation state: in a salt it's usually smaller, and in an alloy it also counts how the atoms share the space.", "Our own script averages the atoms' charges, and gives any maximum of the density on a bond between two like atoms of a non-metal or metalloid to those atoms."], "caution": "The crystal's structure or ground state is in some doubt; see the notes after the results.", "values": {"mean_charges_e": {"Ca": 1.39, "Pd": -0.85, "As": -1.67}, "charges_of_unlike_sites_e": {"As1": -1.79, "As2": -1.55}, "mean_basin_volumes_Å3": {"Ca": 14.9, "Pd": 25.2, "As": 37.4}}, "structure": {"cell": {"a": 11.633, "b": 4.336, "c": 11.465}, "sites": [["Ca", "4c", 0.053, 0.25, 0.1243], ["Ca", "4c", 0.2175, 0.25, 0.8072], ["Ca", "4c", 0.3796, 0.25, 0.0531], ["Pd", "4c", 0.1282, 0.25, 0.3681], ["As", "4c", 0.311, 0.25, 0.4963], ["As", "4c", 0.4887, 0.25, 0.8104]], "relaxed_in": "r²SCAN", "starting_structure": "a calculated one from the Alexandria database"}, "ground_state": {"method": "r²SCAN", "program": "our DFT code", "energy_above_hull_meV_per_atom": 0, "magnetic_order": "none"}, "notes_on_the_results": {"notes": ["The remaining notes are on the crystal's structure and ground state.", "In r²SCAN, a gap as narrow as this crystal's is often half the real one, or less."]}, "run_times": {"this_property": ["Our DFT code, r²SCAN single point with Bader charges (24 atoms, 84 k-points): 17 s on 16 vCPUs (AMD EPYC)."]}}